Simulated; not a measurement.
{"formula": "Sn5(PO4)6", "space_group": "R-3", "property": "refractive index and optical absorption", "method": {"name": "r²SCAN by independent particles, moved to HSE06's gap, without excitons, local fields, phonons or spin–orbit coupling", "program": "dft", "known_error": "In our tests on 54 crystals with direct gaps over 1.2 eV, it missed the refractive index measured below the gap by 3% on average, while Abbe numbers were about a quarter too high, and absorption near the edge was often only half the measured."}, "notes": ["Coordinates of k are in the reciprocal axes of the conventional cell.", "The remaining notes are on the crystal's structure and ground state.", "The gap in r²SCAN is typically 20 to 30% too narrow, by our tests."], "caution": "Some of these results are doubtful; see the notes after them.", "values": {"refractive_index_at_long_wavelengths": 1.69, "electronic_permittivity": 2.86, "refractive_index_at_589_nm": 1.71, "refractive_index_at_589_nm_by_polarisation": {"across c": 1.7, "along c": 1.73}, "birefringence_at_long_wavelengths": 0.022, "birefringence_at_589_nm": 0.022, "abbe_number": 47, "onset_of_direct_absorption_at_1_per_μm_eV": 5.64, "onset_above_band_gap_eV": 0.33, "onset_of_direct_absorption_at_10_per_μm_eV": 5.65, "direct_absorption_at_589_nm_per_μm": 0, "efficiency_of_an_ideal_solar_cell_0.5_μm_thick_by_direct_absorption_percent": 0.0}, "structure": {"cell": {"a": 8.372, "c": 23.196}, "sites": [["Sn", "3a", 0, 0, 0], ["Sn", "6c", 0, 0, 0.1482], ["Sn", "6c", 0, 0, 0.3499], ["P", "18f", 0.0015, 0.2896, 0.7487], ["O", "18f", 0.0082, 0.8012, 0.1935], ["O", "18f", 0.0318, 0.1978, 0.0884], ["O", "18f", 0.0825, 0.225, 0.3999], ["O", "18f", 0.0874, 0.2294, 0.7008]], "relaxed_in": "r²SCAN", "starting_structure": "a guess, made by putting other elements into another crystal's structure, and relaxing or resizing it with learned potentials"}, "ground_state": {"method": "r²SCAN", "program": "dft", "energy_above_hull_meV_per_atom": 0, "magnetic_order": "none"}, "notes_on_the_results": {"notes": ["Every transition is moved up by 0.92 eV, which makes the least direct gap 5.64 eV, as in HSE06. The band gap in HSE06 is 5.31 eV, and without phonons nothing is absorbed between the two.", "The transition across r²SCAN's least direct gap, at a point near k = (0, 0, 0.8), is weak: its Kane energy 2|p|²/m is 0.57 eV, as a mean over polarisations (0.00 across c and 1.7 along c). The first transition at that point whose mean Kane energy is 1 eV or more lies 0.48 eV higher. But absorption is strong just above that gap, so the transition across the least direct gap doesn't describe the edge.", "Up to 13 eV, the mean ε₂, smoothed, has peaks of 1.5 at 5.8 eV, 3.4 at 8.1 eV and 3.4 at 12.1 eV.", "Spin–orbit coupling, which is left out, narrows the least direct gap by 0.09 eV, and may move the onsets by as much.", "The onsets share the error of HSE06's gap. In our tests on crystals other than halides to which it gave 4 to 6 eV, HSE06 missed 14 measured band gaps by 0.4 eV on average, nearly always too narrow, and 28 edges of absorption by as much, either way."]}, "run_times": {"this_property": ["HSE06 single point with band energies (35 atoms, 16 k-points, bands at 4 k-points): 57 s on 16 vCPUs (AMD EPYC).", "r²SCAN single point with independent-particle optics, 2 runs (35 atoms, 50 k-points): 32 s (1 k-point for the optics, 65 empty bands) and 2.7 min (102 empty bands) on 16 vCPUs (AMD EPYC).", "Together these used 67 vCPU-minutes."]}}